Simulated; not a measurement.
{"formula": "Na3Hg2", "space_group": "P4_2/mnm", "property": "optical response and colour of a metal", "method": {"name": "r²SCAN", "program": "dft", "known_error": "In our tests on 21 metals, its reflectance near 633 nm missed the measured one by 4 percentage points in the median, but by 19 to 28 in copper, TiN and AuAl₂, and in an earlier test by 38 in VN."}, "notes": ["The spectrum is that of independent particles, without local fields or spin–orbit coupling. The free electrons' damping isn't calculated, but taken as 0.1 eV. The transitions between bands are smeared by 0.1 eV, and their lifetimes, which would smooth peaks and dips, are left out.", "A reflectance is a flat surface's at normal incidence, and the colour is that of its mirror reflection in daylight. They and ε are means over polarisations. The film is free-standing and has that mean ε, and the sunlight is AM1.5G. The sphere is far smaller than the wavelength, and a value for a range is a mean over photon energy. The dip is the lowest clear local minimum from 390 to 750 nm, and its place is only rough.", "The lowest plasmon is taken as the first energy at which ε₁ rises through zero with an ε₂ under 2, or under 5 if that zero is sharp. The strongest peak of energy loss can lie far higher."], "caution": "The crystal's structure or ground state is in some doubt; see the notes after the results.", "values": {"unscreened_plasma_energy_of_free_electrons_eV": 3.42, "least_unscreened_plasma_energy_over_polarisations_eV": 2.87, "polarisation_of_plasmon_and_onset": "along c", "lowest_plasmon_eV": 2.65, "interband_onset_eV": null, "width_of_clear_window_above_plasmon_eV": 0.0, "reflectance_percent": {"450 nm": 39, "550 nm": 73, "633 nm": 76, "650 nm": 76}, "permittivity_at_633_nm": {"ε1": -9.8, "ε2": 5.7}, "dip_in_reflectance": {"wavelength_nm": 440, "reflectance_percent": 37}, "interband_ε2": {"0.5 eV": 103, "0.75 eV": 50, "1 eV": 26, "1.25 eV": 18, "1.5 eV": 9.8, "2 eV": 5.3, "3 eV": 6.0, "5 eV": 2.5}, "plasmonic_quality_−ε1/ε2_at_633_nm": 1.7, "colour_CIELAB": {"L*": 88, "a*": -6, "b*": 26, "C*": 27}, "sunlight_absorbed_by_an_opaque_piece_percent": 28, "daylight_through_a_10_nm_film_percent": 58, "width_of_hyperbolic_range_eV": 0.0, "absorption_of_a_small_sphere_in_water_um2_per_um3": {"400 to 700 nm": 48, "700 to 1350 nm": 4.6}, "mean_interband_ε2_from_800_to_2500_nm": 36}, "structure": {"cell": {"a": 8.447, "c": 7.703}, "sites": [["Na", "4d", 0, 0.5, 0.25], ["Na", "4f", 0.1408, 0.1408, 0], ["Na", "4g", 0.2949, 0.7051, 0], ["Hg", "8j", 0.3739, 0.3739, 0.1914]], "relaxed_in": "r²SCAN", "starting_structure": "a measured one from the Crystallography Open Database"}, "ground_state": {"method": "r²SCAN", "program": "dft", "energy_above_hull_meV_per_atom": 0, "magnetic_order": "none"}, "notes_on_the_results": {"notes": ["The free electrons' plasma energy is 3.42 eV (2.9 across c and 4.3 along c). The plasmon is given for light polarised along c, where the crystal conducts best. With the transitions between bands, the lowest plasmon lies at 2.65 eV, where that polarisation's ε₁ rises through zero and ε₂, with the free electrons' part, is 2.6. With such a loss a zero counts only if its width is under a fifth of its energy, and this one's width is 0.32 eV. By axis, the lowest plasmons are: 6.75 eV across c and 2.65 eV along c.", "Up to 8 eV, the mean ε₂ of the transitions between bands has a local peak of 6.0 at 3.0 eV. For light polarised along c, the ε₂ of the transitions between bands is already over 1 at 0.3 eV, the lowest energy that is looked at, so no onset is given. It is over 1 at the plasmon, so no clear window, in which it would stay under 1, opens there.", "At 633 nm, by axis, ε is −9.8 + 6.9i across c and −10 + 3.4i along c. Depending on the polarisation, it reflects 72% across c and 83% along c, a contrast of 11 points.", "Between 0.5 and 5 eV, a small sphere of it in water absorbs with its most prominent peak at 2.45 eV, where its cross-section for each volume is 86 μm² per μm³ and ε is −3.2 + 1.7i for the polarisation that absorbs most. By 5 eV that cross-section has risen further, to 111. The sphere's plasmon needs ε₁ near −3.5 and a small ε₂.", "From 2.65 eV to 2.89 eV, ε₁ is negative for one polarisation and positive for another, and that is the widest of several such stretches. But to count as hyperbolic it has to be larger in size than ε₂ in both, and no such range is 0.05 eV wide. Within that stretch it comes nearest at 2.72 eV, where ε is −2.7 + 3.3i across c and 1.1 + 4.0i along c.", "The remaining notes are on the crystal's structure and ground state.", "Learned potentials relaxed some other structures of this formula and put them higher, and DFT didn't calculate them, so one may still be lower."]}, "run_times": {"this_property": ["r²SCAN single point with independent-particle optics (20 atoms, 108 k-points, 286 bands, k·p interpolation between the k-points): 3.6 min on 4 vCPUs (AMD EPYC)."]}}